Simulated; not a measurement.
{"formula": "CsSbPo2", "space_group": "P2_1/c", "property": "point defect", "of": {"defect": "interstitial Sb"}, "method": {"name": "r²SCAN+rVV10 supercell at one k-point, searched from several starting structures in PBEsol, corrected for its size, and set against HSE06's band edges", "program": "VASP 6.6.1, with our DFT code for the band edges and the permittivity, and pydefect 0.10.1 for the correction", "known_error": "This sort of defect wasn't checked systematically, but donors' levels deeper than 0.1 eV were 0.4 eV from measured ones on average, and anion vacancies' 0.6 eV; formation energies were 0.5 eV off for Schottky and Frenkel pairs, nearly all in halides, and a like calculation of neutral oxygen vacancies was 0.8 eV off."}, "notes": ["Charges from +5 to +1 were calculated, in a supercell of 48 atoms whose images lie 11.1 Å apart. There, at one mean-value k-point, away from Γ, VASP relaxed 19 defect structures with PBEsol, and then, with r²SCAN+rVV10, the best at each charge that the defect held. A relaxation stops, often at its first step in the second functional, once it is predicted to gain under 4 meV more in the first or 8 meV in the second, and that gain is counted. One that runs out of steps may have up to 50 meV left. The size correction (after Kumagai and Oba) uses a static permittivity of 10 to 34 by axis.", "Only its likeliest places were calculated, so a lower one may have been missed. Only the nearest neighbours are listed, so longer bonds may be left out.", "The remaining notes are on the crystal's structure and ground state.", "Rough estimates, from structures that learned potentials relaxed, put some other structures of this formula higher, and DFT didn't calculate them.", "Nearly all the compounds of Po from which the hull is built are copies of like elements' compounds, so a missing competing phase is likelier than usual.", "The ground state's band edges weren't searched for again with spin–orbit coupling, so its gap with that may be too wide. The ground state's two gaps alone don't show whether spin–orbit coupling has inverted the bands.", "Without spin–orbit coupling, the gap in r²SCAN+rVV10 of a compound of Pb, Bi or Po can be far wider than the real one, as it is in PbTe and Bi₂Te₃.", "With spin–orbit coupling a gap in r²SCAN+rVV10 is usually too narrow, unless the bands are inverted, so it needn't be nearer the real one than the gap without."], "caution": "Some of these results are doubtful; see the notes after them.", "values": {"stable_charges": null, "transition_levels": null, "formation_energy_with_fermi_level_at_valence_band_top_eV": null, "formation_energy_with_fermi_level_in_mid_gap_eV": null}, "structure": {"cell": {"a": 7.769, "b": 11.117, "c": 8.245, "beta": 103.47}, "sites": [["Cs", "4e", 0.1905, 0.0479, 0.2784], ["Sb", "4e", 0.4099, 0.6716, 0.3715], ["Po", "4e", 0.1449, 0.7564, 0.5354], ["Po", "4e", 0.3229, 0.0782, 0.7883]], "relaxed_in": "r²SCAN+rVV10", "starting_structure": "a guess, made by putting other elements into another crystal's structure, with its cell estimated from like compounds, by learned potentials and a fit to DFT's volumes"}, "ground_state": {"method": "r²SCAN+rVV10", "program": "our DFT code", "energy_above_hull_meV_per_atom": 20, "magnetic_order": "none"}, "notes_on_the_results": {"notes": ["The band edges are HSE06's, by our DFT code, 0.7 eV apart. Aligned by the mean electrostatic potential, HSE06's valence-band top lies 0.17 eV below r²SCAN+rVV10's, and its conduction-band bottom 0.10 eV above r²SCAN+rVV10's, whose gap is 0.48 eV with the supercell's settings. These values leave out spin–orbit coupling, which narrows the ground state's gap by 0.19 eV. Unless it is said below, a deep level stays put while those edges move, so its depth changes by that edge's shift.", "The defect's levels aren't settled, since at a charge of +5, +4, +3 and +2 the whole cell rearranged. Started from the same rearrangement, the perfect supercell gains nothing that matters in PBEsol, so the rearrangement is the defect's own, and reaches too far for this cell.", "The study goes on without counting those runs of the defect, so none of the numbers below is settled. That leaves no calculated state at a charge of +5, +4 and +2, though one there may be stable. It may lie far lower, so any formation energy below may be far too high, and any charge beyond those that were calculated is a guess. As the Fermi level rises through the gap, the defect's charge goes from +1 to 0. (+1/0) is shallow: no deeper state of its electron was found, and a hydrogen-like model with a calculated band mass of 0.21 free-electron masses binds it by under 0.01 eV.", "At a charge of +1, it has 2 Sb at 2.84 to 3.40 Å, 2 Po at 2.84 to 2.91 Å and 1 Cs at 3.84 Å, and one Sb atom has moved 1.5 Å away from it.", "Formation energy, not settled: 0.48 eV with the Fermi level in mid-gap (0.11 eV at the valence-band top and 0.85 eV at the conduction-band bottom), under the conditions of growth that favour the defect most, with a chemical potential, counted from the element at 0 K, of 0.00 eV for Sb, in equilibrium with elemental Sb. These energies put the crystal 20 meV per atom above its competing phases of other formulas, which is within the functional's error, so it is taken as level with them, which narrows the chemical potentials' range or fixes them.", "At a charge of +5, +4, +3, +2 and +1 at least one starting structure didn't settle, or rearranged the whole cell, and is left out. No run was made at a charge of 0, so a deeper state there isn't ruled out. No run was made at a negative charge, since the search stops where PBEsol shows no level of the defect's own for more electrons, so such a state isn't ruled out.", "These further numbers aren't settled. States at a charge of +5, +4 and +3 aren't counted, since the whole cell rearranged. If they are counted, then by r²SCAN+rVV10's own states, at +5, +4, +3 and +1, (+3/+1) lies 0.17 eV above the valence-band top, the uncounted state at a charge of +5 misses being stable by 0.63 eV and the uncounted state at a charge of +4 misses being stable by 0.99 eV."]}, "run_times": {"this_property": ["Our DFT code, r²SCAN single point (16 atoms, 12 k-points): 47 s on 4 vCPUs (Intel Xeon).", "Our DFT code, r²SCAN single point (16 atoms, 60 k-points): 35 s on 16 vCPUs (Intel Xeon).", "Our DFT code, r²SCAN single point with band energies, 3 runs (16 atoms, 45 k-points): from 19 s (bands at 4 k-points) to 62 s (bands at 100 k-points) on 16 vCPUs (Intel Xeon), summing to 2.1 min.", "Our DFT code, HSE06 single point with band energies (16 atoms, 20 k-points, bands at 5 k-points): 4.0 min on 32 vCPUs (AMD EPYC).", "Our DFT code, r²SCAN DFPT Γ-point phonons, permittivity and Born charges with their ground state (16 atoms, 60 k-points): 2.4 h on 16 vCPUs (Intel Xeon).", "pydefect, finite-size charge corrections, 24 runs: 2 to 4 s each on 4 vCPUs (AMD EPYC), summing to 69 s.", "Its runs, timed or not, include those on the perfect crystal, and any on an element, but not those behind its hull of competing phases."]}}